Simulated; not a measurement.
{"formula": "CsKZnSn", "space_group": "P2_1/m", "property": "band gap", "method": {"name": "HSE06, without phonons or spin–orbit coupling, but for the values that name the coupling", "program": "dft", "known_error": "In our tests on 27 semiconductors to which it gave under 1 eV, HSE06 missed the measured gap by 0.2 eV on average."}, "notes": ["HSE06's band edges were sought on its k-mesh, at points where the ground state's bands lie at or near their edges, and where its own levels pointed to a narrower gap. So a place that symmetry doesn't fix is usually taken from those bands, and is only rough.", "The change that spin–orbit coupling makes to the gap is from HSE06 made self-consistent with it.", "Coordinates of k are in the reciprocal axes of the conventional cell."], "values": {"band_gap_eV": 0.42, "gap_type": "indirect", "valence_top_at": "zone-boundary point k = (0, 0, 0.5)", "conduction_bottom_at": "near k = (0.03, 0, 0.12)", "least_direct_gap_eV": 0.51, "least_direct_gap_at": "zone-boundary point k = (0, 0, 0.5)", "band_gap_with_spin_orbit_eV": 0.42, "least_direct_gap_with_spin_orbit_eV": 0.52}, "structure": {"cell": {"a": 6.553, "b": 6.469, "c": 7.899, "beta": 110.63}, "sites": [["Cs", "2e", 0.431, 0.25, 0.8286], ["K", "2e", 0.7795, 0.25, 0.5114], ["Zn", "2a", 0, 0, 0], ["Sn", "2e", 0.1754, 0.25, 0.2654]], "relaxed_in": "r²SCAN", "starting_structure": "a calculated one from the Open Quantum Materials Database"}, "ground_state": {"method": "r²SCAN", "program": "dft", "energy_above_hull_meV_per_atom": 0, "band_gap_eV": 0.26, "band_gap_with_spin_orbit_eV": 0.27, "magnetic_order": "none"}, "notes_on_the_results": {"notes": ["The coupling changes the ground state's gap by at most a third, and on average narrows its direct gaps by under a third of the least one, so the bands are taken not to be inverted by it."]}, "run_times": {"this_property": ["HSE06 single point with band energies, 2 runs (8 atoms, 64 k-points): 21 s (bands at 2 k-points) and 23 s (bands at 5 k-points) on 32 vCPUs (Intel Xeon).", "HSE06 single point with band energies, 4 runs (8 atoms): from 8 s (18 k-points, bands at 3 k-points) to 22 s (30 k-points, bands at 5 k-points) on 16 vCPUs, summing to 57 s.", "HSE06+SOC single point with band energies, 2 runs (8 atoms, 30 k-points): 84 s (bands at 5 k-points) and 1.9 min (bands at 3 k-points) on 16 vCPUs.", "Together these used 91 vCPU-minutes."]}}